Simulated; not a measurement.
{"formula": "Ba3BiHf2O9", "space_group": "P-3m1", "property": "magnetic ordering temperature, exchange couplings and magnons", "method": {"name": "r²SCAN linear response, with a classical Monte Carlo", "program": "The DFT code and UppASD 6.0.2", "known_error": "Our tests had too few crystals with such spins to give its error."}, "notes": ["These values belong to the calculated collinear order, which may well not be the real one, and another order would have others.", "The spins are turned slightly, with all the electrons free to relax, and the energy is mapped on E = −Σ J e·e over pairs of unit vectors, so a positive J favours parallel spins.", "The response is on a k-mesh of 144 points, with 162 empty bands and a smearing of 0.05 eV.", "The Curie–Weiss temperature is much rougher than an ordering temperature, and can have the wrong sign where couplings compete.", "An element's sites are numbered as they come in the structure.", "The values leave out spin–orbit coupling.", "The remaining notes are on the crystal's structure and ground state.", "r²SCAN can choose the wrong magnetic order, or give one to a crystal that really has none."], "caution": "Some of these results are doubtful; see the notes after them.", "structure": {"cell": {"a": 6.002, "c": 7.362}, "sites": [["Ba", "1a", 0, 0, 0], ["Ba", "2d", "1/3", "2/3", 0.3356], ["Bi", "1b", 0, 0, 0.5], ["Hf", "2d", "1/3", "2/3", 0.8413], ["O", "3e", 0.5, 0, 0], ["O", "6i", 0.1724, 0.8276, 0.6756]], "relaxed_in": "r²SCAN", "starting_structure": "a calculated one from the Alexandria database"}, "values": {"curie_temperature_K": null}, "ground_state": {"method": "r²SCAN", "program": "dft", "energy_above_hull_meV_per_atom": 54, "magnetic_order": "ferromagnetic", "kind_of_order_is_decided_in_this_method": false}, "notes_on_the_results": {"notes": ["None of the figures below is given as a value, since its spins lie on molecules or small clusters, whose atoms turn together, and the model takes each atom for a spin of its own.", "No d or f shell in it has a moment of over 0.25 μB, so the model takes the atoms with the largest moments for its spins. Such moments needn't act as rigid spins, so its temperatures may be far off.", "In this calculation it is an insulator, with a gap of 0.14 eV. That is judged on a k-mesh, between whose points so narrow a gap may close. Its spins are Bi 0.51 and O2 0.08 μB, with what they induce around them.", "The chief couplings in meV, each with the first atom's number of such neighbours: Bi–O2 +26.5 (6 at 2.21 Å), +0.25 (12 at 4.72 Å), −0.08 (6 at 10.53 Å); O2–O2 −0.36 (2 at 2.90 Å), +3.2 (2 at 3.10 Å), +3.2 (2 at 3.15 Å), +5.1 (1 at 4.42 Å).", "All of one atom's couplings add up to: Bi +158, O2 +44.5 meV. The model fades them out between 7 and 14 Å, and each sum is of the faded ones, though the chief couplings are given whole.", "Cooled in UppASD, the model ends in a spiral or canted state, 0.15 meV per spin below this order. That gain is 0.5% of the cooled state's energy. In that state the Bi–O2 pairs at 10.53 Å that are parallel in this order have a mean cosine of −0.98, and the Bi–Bi pairs at 12.74 Å that are parallel in this order have a mean cosine of −0.98.", "In a classical Monte Carlo (UppASD) it is disordered even at a twenty-fifth of the 290 K of mean field, so no ordering temperature or magnons are given. Its couplings of over a twentieth of the strongest join the spins only into small groups. The Curie–Weiss temperature is +171 K for these classical spins.", "With the same couplings, quantum spins that all had one S would have mean-field and Curie–Weiss temperatures (S + 1)/S times as large as these classical ones. But the model's moments differ in size, and if the real spins do too, no such factor holds.", "The remaining notes are on the crystal's structure and ground state.", "The magnetic order is undecided, since a rougher run with opposed spins, which are slight within the atomic spheres, ended near or below parallel spins and wasn't followed up.", "In r²SCAN, a gap as narrow as this crystal's is often half the real one, or less.", "By the formula's charges, its Bi has a partly filled s shell, so in the real crystal those ions may split into two valences, and have no moments. In our tests the lowest forms of BaBiO₃, SrBiO₃ and BiO₂ had two Bi sites and no moments."]}, "run_times": {"this_property": ["r²SCAN single point (15 atoms, 100 k-points, spin-polarised, light settings): 13 s on 4 vCPUs (AMD EPYC).", "r²SCAN single point with exchange couplings (15 atoms, 144 k-points, spin-polarised): 5.4 min on 16 vCPUs (AMD EPYC).", "UppASD, classical Heisenberg Monte Carlo temperature scan with the model's ground state (7 spins and 1,210 couplings per cell, supercells of some thousands of spins): 13 s on 16 vCPUs (AMD EPYC).", "Together these used 90 vCPU-minutes."]}}